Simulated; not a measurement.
{"formula": "Pd5InAs", "space_group": "P4/mmm", "property": "Seebeck coefficient against doping and temperature", "of": {"carriers": "holes"}, "method": {"name": "Boltzmann equation at a constant relaxation time, on HSE06's bands with spin–orbit coupling, as our own script fitted them to its levels and r²SCAN's", "program": "The DFT code and BoltzTraP2 26.3.1", "known_error": "In our tests on five undoped semimetals at 300 K, it had the wrong sign in two, and missed the measured coefficients by 8 to 79 μV/K, while it gave another, Fe₂VAl, a false gap of about 1 eV. In later tests with the DFT code on ScAs and WSi₂, whose bands overlap by over 1 eV, it had the right signs, and missed their small coefficients by up to 7 μV/K. Our only test on a doped crystal whose bands overlap by over 0.1 eV in r²SCAN was Cu₃SbSe₄, which is really a semiconductor, and there it missed measured coefficients by up to 370 μV/K."}, "notes": ["Each mass is that of one parabolic band with as many holes and the same conductivity or Seebeck coefficient. Those are of the holes alone, and count the undoped crystal's own among them.", "The values without an axis are for grains of all orientations side by side.", "While one sign of carrier conducts, the coefficient depends on how the relaxation time changes with energy, and not on its length. The second set of values has scattering in proportion to the density of states, which in doped crystals missed measurements by more, nearly always falling short, and sometimes had the wrong sign. Among undoped semimetals it had the measured sign in CoSi, NbP, NbAs, TaAs and ScAs, but on r²SCAN's bands not in Fe₂VAl.", "Doping only moves the Fermi level in the static crystal's bands, which is crude at 10²¹ per cm³. Phonon drag and polarons are left out, and whether the crystal can be so doped or so heated isn't calculated."], "caution": "Some of these results are doubtful; see the notes after them.", "values": {"seebeck_coefficient_microvolt_per_K": null}, "structure": {"cell": {"a": 4.01, "c": 7.035}, "sites": [["Pd", "1a", 0, 0, 0], ["Pd", "4i", 0, 0.5, 0.2881], ["In", "1c", 0.5, 0.5, 0], ["As", "1b", 0, 0, 0.5]], "relaxed_in": "r²SCAN", "starting_structure": "a calculated one from the Materials Project"}, "ground_state": {"method": "r²SCAN", "program": "dft", "energy_above_hull_meV_per_atom": 0, "magnetic_order": "none"}, "notes_on_the_results": {"notes": ["The interpolation misses further points by about 20 meV, which is more than our check allows. So the figures are only a guide, and aren't counted as this crystal's values.", "The bands are r²SCAN's, corrected by a fit to HSE06's own levels at 67 k-points. Near the edges the fit misses a point that is left out of it by about 23 meV, on average.", "The bands have an overlap of 2.22 eV, against an overlap of 1.88 eV in r²SCAN with spin–orbit coupling. A narrow gap or an overlap can change much with the method, and these results with it. HSE06 was made self-consistent on a thin k-mesh, which can widen a narrow gap by about 0.05 eV.", "Within 0.3 eV of their top, the valence bands have maxima at a point near k = (0, 0, 0.35) (2 valleys). Here k is in the reciprocal axes of the conventional cell. Valleys with a barrier of under 15 meV between them count as one.", "BoltzTraP2 interpolated the bands from 815 k-points that symmetry leaves distinct, and misses further points in and around the overlap by about 20 meV.", "If the real crystal has a gap, even HSE06 may leave it too narrow or closed, since the structure was relaxed without one, which can move the bonds that set it.", "The undoped crystal's own electrons and holes change the coefficient by 10 μV/K or more up to 10²⁰ per cm³ at 300 K, up to 10²⁰ at 600 K and up to 10²¹ at 900 K, and the second set's often at heavier doping and lower temperature too. Those values, of which some even have their sign reversed, hang on the overlap, and on giving electrons and holes the same relaxation time.", "The undoped values hang on the overlap, and the coefficient above all on the assumption that electrons and holes have the same relaxation time. At 300 and 600 K the two sets disagree even in its sign, so the bands alone don't settle it.", "The highest power factor is sought among the dopings of 10¹⁷ to 10²¹ per cm³ that give the coefficient the carriers' own sign, and leave the Fermi level within 0.5 eV of the overlap. At 300, 600 and 900 K it is still rising at one of those limits. At 300, 600 and 900 K its coefficient is under 100 μV/K in size, so the carriers' own conduction of heat would leave a poor thermoelectric."]}, "run_times": {"this_property": ["r²SCAN+SOC single point with band energies, 14 runs (7 atoms, 432 k-points): from 11 s (bands at 4 k-points) to 25 s (bands at 91 k-points) on 16 vCPUs (AMD EPYC), summing to 4.6 min.", "Gaussian-process model of a hybrid's correction to the bands, 5 runs: 1 to 2 s each on 4 vCPUs (AMD EPYC), summing to 9 s.", "HSE06+SOC single point with band energies, 4 runs (7 atoms, 32 k-points, light settings): from 4.3 min (bands at 13 k-points) to 4.7 min (bands at 18 k-points) on 16 vCPUs (AMD EPYC), summing to 18 min.", "BoltzTraP2, band interpolation and Boltzmann transport (7 atoms, 16 bands, 815 irreducible k-points): 39 s on 4 vCPUs (AMD EPYC).", "BoltzTraP2, band interpolation and search for valleys (7 atoms, 16 bands, 815 irreducible k-points): 28 s on 4 vCPUs (AMD EPYC).", "Together these used 6.1 vCPU-hours."]}}